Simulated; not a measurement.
{"formula": "K2ScNpTe4", "space_group": "P2/m", "property": "band gap", "method": {"name": "HSE06, without phonons or spin–orbit coupling", "program": "dft", "known_error": "We have no test on such magnets, and in our tests on four magnetic dioxides of actinides HSE06 missed the measured gap by 0.3 eV on average."}, "notes": ["Whether the gap is direct is judged in the zone of the magnetic cell, which is twice as large as the crystal's primitive cell and folds its bands.", "Spin–orbit coupling, which is left out, splits the 5f bands of neptunium, and may change this gap markedly.", "HSE06 with spin–orbit coupling isn't set up here for magnets.", "The remaining notes are on the crystal's structure and ground state.", "A partly filled 5f shell has several states in r²SCAN, and a calculation can end in one that is up to 0.1 eV per atom above the lowest, with another gap and another ranking of the magnetic orders.", "The ground state's moments on neptunium are the spins alone, without the orbital moments that spin–orbit coupling brings. The real moments on neptunium, and their order, may be quite different, or they may vanish.", "Spin–orbit coupling, which is left out, splits the 5f bands of neptunium, and may change the band gap markedly.", "r²SCAN+rVV10 can choose the wrong magnetic order, or give one to a crystal that really has none."], "caution": "Some of these results are doubtful; see the notes after them.", "values": {"band_gap_eV": 1.44, "gap_type": "direct", "least_direct_gap_eV": 1.44, "band_gap_with_spin_orbit_eV": null}, "structure": {"cell": {"a": 7.683, "b": 4.433, "c": 8.483, "beta": 107.55}, "sites": [["K", "1a", 0, 0, 0], ["K", "1e", 0.5, 0.5, 0], ["Sc", "1f", 0, 0.5, 0.5], ["Np", "1g", 0.5, 0, 0.5], ["Te", "2m", 0.22, 0, 0.7046], ["Te", "2n", 0.2468, 0.5, 0.2879]], "relaxed_in": "r²SCAN+rVV10", "starting_structure": "a calculated one from the Alexandria database"}, "ground_state": {"method": "r²SCAN+rVV10", "program": "dft", "energy_above_hull_meV_per_atom": 0, "band_gap_eV": 0.65, "magnetic_order": "antiferromagnetic"}, "notes_on_the_results": {"notes": ["HSE06's state is the lower of two that were found with the d or f orbitals filled differently, by 6 meV per atom."]}, "run_times": {"this_property": ["HSE06 single point with band energies (16 atoms, 18 k-points, bands at 6 k-points, spin-polarised): 25 min on 16 vCPUs (Intel Xeon).", "HSE06 single point with band energies (16 atoms, 18 k-points, bands at 6 k-points, spin-polarised): 9.7 min on 32 vCPUs (Intel Xeon).", "PBEsol+U single point, 3 runs (16 atoms, 6 k-points, spin-polarised): 9 s to 2.2 min each on 4 vCPUs, summing to 3.0 min.", "PBEsol+U search for the lowest filling of the orbitals (16 atoms, 6 k-points, spin-polarised, light settings): 1.9 min on 4 vCPUs (Intel Xeon).", "Together these used 12 vCPU-hours."]}}